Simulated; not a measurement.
{"formula": "AgC4N3", "space_group": "Ima2", "property": "band gap", "method": {"name": "HSE06, without phonons or spin–orbit coupling, but for the values that name the coupling", "program": "dft"}, "notes": ["HSE06's band edges were sought on its k-mesh, at points where the ground state's bands lie at or near their edges, and where its own levels pointed to a narrower gap. So a place that symmetry doesn't fix is usually taken from those bands, and is only rough.", "Coordinates of k are in the reciprocal axes of the conventional cell."], "values": {"band_gap_eV": 4.67, "gap_type": "indirect", "valence_top_at": "near k = (0.33, 0, 0)", "conduction_bottom_at": "near k = (0, 0.44, 0)", "least_direct_gap_eV": 4.71, "least_direct_gap_at": "near k = (0.33, 0, 0)", "band_gap_with_spin_orbit_eV": 4.66}, "structure": {"cell": {"a": 7.872, "b": 9.461, "c": 6.375}, "sites": [["Ag", "4b", 0.25, 0.1395, 0], ["C", "4b", 0.25, 0.5525, 0.0734], ["C", "4b", 0.25, 0.6247, 0.8824], ["C", "8c", 0.0955, 0.6599, 0.789], ["N", "4b", 0.25, 0.0053, 0.7337], ["N", "8c", 0.0355, 0.1892, 0.2169]], "relaxed_in": "r²SCAN+rVV10", "starting_structure": "a calculated one from the Materials Project"}, "ground_state": {"method": "r²SCAN+rVV10", "program": "dft", "energy_above_hull_meV_per_atom": 525, "band_gap_eV": 3.68, "magnetic_order": "none"}, "notes_on_the_results": {"notes": ["The gap with spin–orbit coupling is HSE06's, less the 0.01 eV that the coupling takes from the gap in r²SCAN on this structure."], "on_the_method": {"known_error": "In our tests on crystals other than halides to which it gave 4 to 6 eV, HSE06 missed 14 measured band gaps by 0.4 eV on average, nearly always too narrow, and 28 edges of absorption by as much, either way."}}, "run_times": {"this_property": ["HSE06 single point with band energies (16 atoms, 3×3×3 k-mesh, bands at 6 k-points): 22 s on 16 vCPUs (AMD EPYC).", "r²SCAN single point, 2 runs (16 atoms): 13 s (160 k-points) and 18 s (45 k-points) on 4 vCPUs (AMD EPYC).", "r²SCAN single point with band energies, 3 runs (16 atoms, 45 k-points): from 12 s (bands at 22 k-points) to 16 s (bands at 52 k-points) on 4 vCPUs (AMD EPYC), summing to 43 s.", "r²SCAN+SOC single point with band energies (16 atoms, 45 k-points, with a search for the band edges over many further k-points): 31 s on 16 vCPUs (AMD EPYC).", "Together these used 19 vCPU-minutes.", "Of these, the runs added for a study of the band edges with spin–orbit coupling (methods run: r²SCAN, r²SCAN+SOC) used 13 vCPU-minutes.", "A calculation may also rest on runs that weren't added for it."]}}